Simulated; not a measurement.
{"formula": "La6Ga5Al", "space_group": "Immm", "property": "electric field gradients and quadrupole couplings", "method": {"name": "r²SCAN", "program": "dft", "known_error": "In our tests on 74 crystals, 83 quadrupole couplings of various elements lay typically 10% from the measured ones, and within 25% four times in five, though small ones can be far off."}, "notes": ["The gradients are for atoms at rest. Vzz is the tensor's principal value of largest size. A coupling is the size of eQVzz/h, for the isotope's tabulated quadrupole moment Q (Stone, IAEA, INDC(NDS)-0833, 2021). A site's number counts its element's sites in the structure's order."], "caution": "Some of these results are doubtful; see the notes after them.", "structure": {"cell": {"a": 5.351, "b": 7.544, "c": 16.059}, "sites": [["La", "4g", 0, 0.246, 0], ["La", "8l", 0, 0.2519, 0.3319], ["Ga", "2b", 0, 0.5, 0.5], ["Ga", "4i", 0, 0, 0.1673], ["Ga", "4j", 0.5, 0, 0.3365], ["Al", "2c", 0.5, 0.5, 0]], "relaxed_in": "r²SCAN", "starting_structure": "a calculated one from the Alexandria database"}, "values": {"sites": {"La1": {"Vzz_1e21_V_per_m2": -0.29, "asymmetry": 0.06, "isotope": "139La", "quadrupole_coupling_size_MHz": 1.44, "highest_NQR_line_MHz": 0.308}, "La2": {"Vzz_1e21_V_per_m2": 0.28, "asymmetry": 0.69, "isotope": "139La", "quadrupole_coupling_size_MHz": 1.38, "highest_NQR_line_MHz": 0.28}, "Ga1": {"Vzz_1e21_V_per_m2": 0.54, "asymmetry": 0.81, "isotope": "69Ga", "quadrupole_coupling_size_MHz": 2.25, "highest_NQR_line_MHz": 1.24}, "Ga2": {"Vzz_1e21_V_per_m2": 0.31, "asymmetry": 0.24, "isotope": "69Ga", "quadrupole_coupling_size_MHz": 1.26, "highest_NQR_line_MHz": 0.639}, "Ga3": {"Vzz_1e21_V_per_m2": 0.23, "asymmetry": 0.74, "isotope": "69Ga", "quadrupole_coupling_size_MHz": 0.932, "highest_NQR_line_MHz": 0.507}, "Al": {"Vzz_1e21_V_per_m2": -0.15, "asymmetry": 0.42, "Vzz_axis": "along b", "isotope": "27Al", "quadrupole_coupling_size_MHz": 0.531, "highest_NQR_line_MHz": 0.154}}}, "ground_state": {"method": "r²SCAN", "program": "dft", "energy_above_hull_meV_per_atom": 74, "magnetic_order": "none"}, "notes_on_the_results": {"notes": ["By Löwdin's projections, Al's p orbital along the axis of Vzz holds 0.70 electrons, and the two across it 0.69 each on average. These counts move charge from anions to cations, so they compare only between sites with like neighbours, and to about 0.03 electron. In our tests an imbalance of under 0.2 electron followed the gradient poorly.", "At La1, La2, Ga1, Ga2 and Ga3, a coarser mesh of k-points may change the gradient by up to a quarter, or by 0.04 × 10²¹ V/m² where it is small.", "Where the asymmetry is near 1, Vzz's sign and axis say little."]}, "run_times": {"this_property": ["r²SCAN single point with electric field gradients (12 atoms, 576 k-points): 17 s on 16 vCPUs (AMD EPYC).", "r²SCAN single point with electric field gradients (12 atoms, 243 k-points): 27 s on 4 vCPUs (AMD EPYC).", "r²SCAN single point (12 atoms, 243 k-points): 46 s on 4 vCPUs (AMD EPYC).", "Together these used 9.4 vCPU-minutes."]}}